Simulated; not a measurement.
{"formula": "TiAu2", "space_group": "I4/mmm", "property": "surface energy and work function", "of": {"face": "(1 1 0)", "termination": "TiAu2, with TiAu2 at 2.43 Å beneath it as cut"}, "method": {"name": "r²SCAN on a slab", "program": "dft", "known_error": "In our r²SCAN tests on four faces of Fe and Ni, work functions were 0.25 to 1.0 eV too low, and Fe's mean surface energy matched measurement; other magnets' are untested."}, "notes": ["The slab was started in the crystal's magnetic order, and no other was tried at the face.", "The surface stress is rough: in our test on one face of a metal, it went from 0.8 to 1.9 N/m with the mesh and the thickness.", "The moments are sizes, for each element's outermost atoms, however deep those lie. Each is within a sphere whose radius is about 0.4 of its atom's shortest bond, so a change in that bond at the face changes the value by that alone.", "The cut breaks 19.2 Ti–Au (2.81 Å), 9.6 Au–Au (2.84 Å) and 9.6 Ti–Ti (3.43 Å) bonds per nm², for the two new faces together.", "The slab is bare and stoichiometric. A learned potential (PET-OMat) chose its cut and starting positions, from which r²SCAN relaxed it. A reconstruction may have been missed, and no other thickness was tried.", "The values leave out spin–orbit coupling.", "The remaining notes are on the crystal's structure and ground state.", "r²SCAN can give a metal moments that are too large, or that the real one lacks, and can choose the wrong order."], "structure": {"cell": {"a": 3.434, "c": 8.585}, "sites": [["Ti", "2a", 0, 0, 0], ["Au", "4e", 0, 0, 0.3356]], "relaxed_in": "r²SCAN", "starting_structure": "a calculated one from the Materials Project", "slab": {"atoms": 30, "thickness_A": 12.1, "surface_cell": {"a": 4.86, "b": 8.59, "gamma": 90.0}}}, "values": {"surface_energy_J_per_m2": 1.33, "work_function_eV": 4.75, "tensile_surface_stress_averaged_over_directions_N_per_m": 2.4, "outer_atoms_move_out_from_slab_middle_A": {"Au": 0.07, "Ti": -0.1}, "moment_within_spheres_of_topmost_atoms_μB": {"Ti": 0.94}, "their_moment_within_spheres_in_the_crystal_μB": {"Ti": 0.65}}, "ground_state": {"method": "r²SCAN", "program": "dft", "energy_above_hull_meV_per_atom": 0, "magnetic_order": "antiferromagnetic"}, "run_times": {"this_property": ["The learned potential PET-OMat, screening and relaxations of candidate slabs, 3 runs (at most 96 atoms): from 16 s (1 face) to 2.1 min (12 faces) on 16 vCPUs, summing to 3.1 min.", "r²SCAN relaxation in a fixed cell, 5 runs (spin-polarised, cell with vacuum): from 89 s (12 atoms, 121 k-points, 5 steps) to 87 min (48 atoms, 24 k-points, 5 steps) on 16 vCPUs, summing to 2.4 h.", "r²SCAN single point, 8 runs (spin-polarised): from 21 s (6 atoms, 2,048 k-points) to 51 min (48 atoms, 48 k-points, cell with vacuum) on 16 vCPUs, summing to 66 min.", "r²SCAN single point (48 atoms, 48 k-points, spin-polarised, cell with vacuum): 13 min on 32 vCPUs (AMD EPYC).", "Together these used 64 vCPU-hours.", "These runs were for 5 cuts of its faces together."]}}